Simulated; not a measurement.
{"title": "First ligand exchange, on β-Si₃N₄(0001) with 6.0 NH₂ and 6.0 NH per nm²: BEt₃ binds at N–H and loses Et as C₂H₆", "sort": "first ligand exchange", "process": "Steps of this sort occur in a precursor's half-cycle of atomic layer deposition. These molecules and this surface are one of many combinations that were calculated for comparison, and need not be a working process.", "equation": "N–H* + BEt₃ → N–BEt₂* + C₂H₆", "notation": "A star marks what is bound to the surface. Et is ethyl.", "surface": "β-Si₃N₄(0001) with 6.0 NH₂ and 6.0 NH per nm²", "molecules": ["BEt₃, triethylborane", "C₂H₆, ethane"], "series": [{"series": "on several surfaces: BEt₃ binds at X–H and loses Et as C₂H₆", "what_changes": "the surface", "here": "β-Si₃N₄(0001) with 6.0 NH₂ and 6.0 NH per nm²"}, {"series": "on β-Si₃N₄(0001) with 6.0 NH₂ and 6.0 NH per nm²: MEt₃ binds at N–H and loses Et as C₂H₆", "what_changes": "the central atom M", "here": "B"}, {"series": "on β-Si₃N₄(0001) with 6.0 NH₂ and 6.0 NH per nm²: BL₃ binds at N–H and loses L as HL", "what_changes": "the ligand L", "here": "Et"}], "method": {"slab": "The slab was cut from the bulk crystal, with five atomic planes. Its lowest layers are held at the bulk's places, and their cut bonds are capped with H. Its top was annealed with the learned potential PET-MAD-S 1.6, and r²SCAN+rVV10 then chose among several forms. The cell has r²SCAN+rVV10's own lattice constants. The crystal's own narrow channels run straight through the slab, to its held back. For this record DFT relaxed all but the 60 held atoms of the slab's 159 (Si₄₅N₆₉H₄₅), in a periodic cell of 13.16 by 13.16 Å at 120° (1.50 nm²) that is 27.5 Å high. Any DFT that went into making the slab beforehand, as for its lattice constants, was done in our DFT code, another plane-wave PAW code.", "dft": "Plane-wave PAW DFT in VASP 6.6.1, with a cutoff of 500 eV, the Γ point alone, Gaussian smearing of 0.01 eV and a dipole correction. Each gas is one molecule in a box, at the same cutoff. The PAW datasets are VASP's B_GW, C_GW_new, H_GW, N_GW_new and Si, whose projectors are applied in real space on slabs. Structures were converged on r²SCAN+rVV10's own forces, to 0.03 eV/Å unless a doubt says otherwise, by our optimiser, in which a learned potential only chooses the next point. Each energy is then a single point from a fresh start, with its total moment held at a whole number. Where a closed shell on a slab had orbitals that polarise easily, or a narrow gap, a start with opposed moments was tried too, and a triplet if that won, if the gap was narrow or, in r²SCAN+rVV10, if one atom had filled and empty levels close together. A molecule with a small gap was tried at other total moments. Other methods began from r²SCAN+rVV10's moments, and on a slab kept an open shell's total. The lowest state is given, and that search can miss a lower one. The values in HSE06-D3(BJ), rev-vdW-DF2 and RPBE are such single points on r²SCAN+rVV10's structures, and not those methods' own minima or saddles. RPBE has no dispersion term, so can put a state that dispersion binds, as it does a large adsorbed molecule, far too high. Short launches in RPBE start each run, seed its spins, and print the charges of r²SCAN+rVV10's orbitals, which they then hold still. Their energies and forces, of which VASP can warn, aren't used.", "search": "Paths were searched with the potential PET-MAD (PET-MAD-S 1.6, learned from r²SCAN without spin), with D3(BJ) added. From 8 choices of reacting atoms it relaxed 224 poses with the bonds half made, tried to climb from 33 of them to saddles, and drove the bonds from 20 other starts, and found 27 paths, repeats included. The choices were of these sorts: at an NH₂ bonded to one Si, with that group's own hydrogen; at an NH bonded to two Si, with that group's own hydrogen; at an NH₂ bonded to one Si, with the proton of a neighbour, an NH bonded to two Si; at an NH bonded to two Si, with the proton of a neighbour, an NH₂ bonded to one Si. A second learned potential made 186 further searches for saddles and relaxed 200 poses of the adsorbed gas. 4 of the lowest paths were then tried in DFT. The record gives one that runs downhill from the gas if there is one, and otherwise the lowest, preferring those without side reactions. Each saddle has a negative curvature in DFT, and was followed down on both sides. A lower path, or another reaction altogether, may exist. Any barrier between the gas and the path's start wasn't searched for in DFT.", "clusters": "A value “on a cluster” is the slab's in HSE06-D3(BJ), plus the named method's less HSE06-D3(BJ)'s on C6H20BNSi, which is cut from each structure around the reacting atoms, with H on its 3 cut bonds. A gas is its own cluster. Those runs are PySCF's, all-electron and scalar-relativistic (X2C), with density fitting and no counterpoise correction. The functionals are in x2c-TZVPPall with added diffuse functions, and the VV10 and rVV10 terms are evaluated on densities that were converged without them. CCSD(T) is on restricted Hartree–Fock orbitals in x2c-TZVPPall, with a frozen core, and without the empty natural orbitals that MP2 and HSE06 hardly fill. MP2 adds those orbitals and the step to x2c-QZVPPall with diffuse functions, without extrapolating. Whatever the cluster leaves out, such as most of a molecule's binding by dispersion, stays the hybrid's. As a test of the cut, the change from r²SCAN+rVV10 to HSE06-D3(BJ) in the barrier differs by 0.01 eV between cluster and slab, or 1% of that value. In six other cases, ωB97M-V's values on a cluster lay a mean 0.07 eV (6%) from its values on the whole slab in our DFT code, mostly binding more, and 0.19 eV (25%) for one adsorption.", "zero_point_terms": "They are harmonic, from the vibrations of 18 atoms at and around the reacting bonds, with all the others held. Each is for r²SCAN+rVV10's own states, and needn't suit a method whose value is between others. None is given for a value whose free molecule isn't wholly among those atoms. DFT's are from central differences of 0.03 Å, which soften the turning of an X–H, so that a free H₂'s or HF's reads up to about 200i cm⁻¹. "}, "known_errors": ["This sort of step missed our check against measurements. Against 4 measured apparent activation energies, of silanes with silica's OH and of water with Al–CH₃, with zero-point terms added, r²SCAN+rVV10 was off by 0.27 eV on average (31% of their mean size), and too low in 2. On the same structures the error was 0.26 eV (30%) in HSE06-D3(BJ), 0.28 eV (33%) in rev-vdW-DF2, 0.48 eV (56%) in RPBE. Of 5 differences over 0.3 eV between those cases, r²SCAN+rVV10 had the right sign in 3, and was off by 0.45 eV (55%) on average. One reference was measured in supercritical CO₂, and one is our slope through two measured rates. No barrier of a metal precursor, or on a nitride, was checked. As a rough test of energies, one molecule's ligand exchanges in r²SCAN+rVV10 released this share of a whole cycle's measured heat, which includes the film's condensation: 72% for Al₂O₃. These checks, and any counts of repeated searches, are from calculations in our DFT code, another code. On our DFT code's structures for 81 cases, VASP's barriers and energies differed from that code's by a mean 0.016 eV in r²SCAN+rVV10 (1.4% of their mean size), by 0.009 eV or less in HSE06-D3(BJ) and RPBE (under 1%), and by 0.031 eV in rev-vdW-DF2 (3%). In the 38 quickest of 64 cases that were repeated whole, r²SCAN+rVV10's values differed by a median 0.013 eV (1%). But three of those searches ended with another path or site, and had values up to fourfold, or 1.5 eV, apart.", "In 97 random steps of this kind, searched with one potential, a second search with twice the tries found a path more than 0.1 eV lower, or one with no barrier, in 16, where barriers averaged 0.9 eV. Three slower ones hadn't ended, and neither search can find a mechanism that wasn't among its routes.", "In our DFT code, a finer k-mesh moved barriers and reaction energies by under 0.01 eV on average (under 1%), and by 0.17 eV at most.", "Energies are electronic ones, extrapolated to no smearing, with no zero-point, thermal or entropy terms and no spin–orbit coupling. They hold for this slab and coverage, and the slab's size wasn't varied for this case."], "reacting_bonds": {"site_and_mechanism": "at an NH₂ bonded to one Si, with that group's own hydrogen", "bonds_to_form": ["H137–C169", "B160–N134"], "bonds_to_break": ["N134–H137", "B160–C169"]}, "outcome": "One saddle was found on the path.", "values": [{"quantity": "barrier", "definition": "The energy of the saddle less that of the adsorbed complex. The path itself starts 0.27 eV above the latter, and no barrier between those two was calculated.", "eV": {"r²SCAN+rVV10": 1.56, "CCSD(T) on a cluster": 1.75, "HSE06-D3(BJ)": 1.58, "rev-vdW-DF2": 1.5, "RPBE": 1.35, "ωB97M-V on a cluster": 1.72}, "agreement": "The slab's 3 methods with dispersion span 0.08 eV, or 5% of r²SCAN+rVV10's value.", "zero_point_term_to_add_eV": {"r²SCAN+rVV10": -0.15}}, {"quantity": "saddle's energy from the gas", "definition": "The energy of the saddle less that of the reactants apart. It's negative where the saddle lies below the gas's level.", "eV": {"r²SCAN+rVV10": 0.6, "CCSD(T) on a cluster": 0.67, "HSE06-D3(BJ)": 0.53, "rev-vdW-DF2": 0.6, "RPBE": 1.9, "ωB97M-V on a cluster": 0.7}, "agreement": "The slab's 3 methods with dispersion agree on the sign, and span 0.07 eV, or 12% of r²SCAN+rVV10's value. RPBE, without dispersion, has the same sign as r²SCAN+rVV10."}, {"quantity": "reverse barrier", "definition": "The energy of the saddle less that of the path's end.", "eV": {"r²SCAN+rVV10": 2.3, "CCSD(T) on a cluster": 2.5, "HSE06-D3(BJ)": 2.33, "rev-vdW-DF2": 2.27, "RPBE": 2.76, "ωB97M-V on a cluster": 2.48}, "agreement": "The slab's 3 methods with dispersion span 0.06 eV, or 3% of r²SCAN+rVV10's value.", "zero_point_term_to_add_eV": {"r²SCAN+rVV10": -0.09}}, {"quantity": "largest rise", "definition": "Each method's own largest rise from one state to a later one, between the reactants and the products, among the states that it calculated. In r²SCAN+rVV10 it's from the adsorbed complex to the saddle.", "eV": {"r²SCAN+rVV10": 1.56, "CCSD(T) on a cluster": 1.75, "HSE06-D3(BJ)": 1.58, "rev-vdW-DF2": 1.5, "RPBE": 1.9, "ωB97M-V on a cluster": 1.72}, "agreement": "The slab's 3 methods with dispersion span 0.08 eV, or 5% of r²SCAN+rVV10's value.", "zero_point_term_to_add_eV": {"r²SCAN+rVV10": -0.15}}, {"quantity": "adsorption energy", "definition": "The energy of the adsorbed complex less that of the reactants apart. It's negative where the gas binds, before it reacts. Only places near the reacting sites were searched.", "eV": {"r²SCAN+rVV10": -0.96, "CCSD(T) on a cluster": -1.08, "HSE06-D3(BJ)": -1.05, "rev-vdW-DF2": -0.89, "RPBE": 0.55, "ωB97M-V on a cluster": -1.01}, "agreement": "The slab's 3 methods with dispersion agree on the sign, and span 0.16 eV, or 17% of r²SCAN+rVV10's value. RPBE, without dispersion, has the opposite sign to r²SCAN+rVV10."}, {"quantity": "reaction energy", "definition": "The energy of the products apart less that of the reactants apart. It's negative where the step releases energy. The surface after was relaxed from this path's end, and may not be in its lowest form.", "eV": {"r²SCAN+rVV10": -1.48, "CCSD(T) on a cluster": -1.6, "HSE06-D3(BJ)": -1.57, "rev-vdW-DF2": -1.47, "RPBE": -0.99, "ωB97M-V on a cluster": -1.56}, "agreement": "The slab's 3 methods with dispersion agree on the sign, and span 0.10 eV, or 7% of r²SCAN+rVV10's value. RPBE, without dispersion, has the same sign as r²SCAN+rVV10."}, {"quantity": "reaction energy before anything leaves", "definition": "The energy of the path's end less that of the reactants apart.", "eV": {"r²SCAN+rVV10": -1.7, "CCSD(T) on a cluster": -1.83, "HSE06-D3(BJ)": -1.8, "rev-vdW-DF2": -1.66, "RPBE": -0.86, "ωB97M-V on a cluster": -1.78}, "agreement": "The slab's 3 methods with dispersion agree on the sign, and span 0.14 eV, or 8% of r²SCAN+rVV10's value. RPBE, without dispersion, has the same sign as r²SCAN+rVV10."}, {"quantity": "desorption energy of what leaves", "definition": "The energy of the products apart less that of the path's end. It includes the surface's relaxation afterwards, and no barrier to it was searched for.", "eV": {"r²SCAN+rVV10": 0.22, "CCSD(T) on a cluster": 0.22, "HSE06-D3(BJ)": 0.23, "rev-vdW-DF2": 0.2, "RPBE": -0.13, "ωB97M-V on a cluster": 0.22}, "agreement": "The slab's 3 methods with dispersion agree on the sign, and span 0.03 eV, or 14% of r²SCAN+rVV10's value. RPBE, without dispersion, has the opposite sign to r²SCAN+rVV10.", "zero_point_term_to_add_eV": {"r²SCAN+rVV10": -0.02}}], "rate_constants": {"about": "log₁₀ of rates in s⁻¹ over one saddle at one site, by harmonic transition-state theory. Each takes its method's energies, and r²SCAN+rVV10's quantum vibrations of the atoms that the zero-point terms cover, with those under 50 cm⁻¹ raised to that. The spread is that of the methods with dispersion. It isn't the whole error, since tunnelling, other paths, anharmonic motion and the other atoms' entropy are left out. None is given where a barrier is too low for the theory, or from a molecule that the method binds by under 3kT. They haven't been checked against measurements, and aren't rates of growth or etching.", "tables": [{"of": "From the adsorbed complex over the saddle. The molecule can desorb instead, so this doesn't rank gases by how readily they react.", "rates": [{"celsius": 100, "log10_per_second": {"r²SCAN+rVV10": -6.2, "CCSD(T) on a cluster": -8.8, "HSE06-D3(BJ)": -6.5, "rev-vdW-DF2": -5.3, "RPBE": null, "ωB97M-V on a cluster": -8.3}, "spread_in_decades": 3.5}, {"celsius": 200, "log10_per_second": {"r²SCAN+rVV10": -2.1, "CCSD(T) on a cluster": -4.1, "HSE06-D3(BJ)": -2.3, "rev-vdW-DF2": -1.4, "RPBE": null, "ωB97M-V on a cluster": -3.7}, "spread_in_decades": 2.7}, {"celsius": 300, "log10_per_second": {"r²SCAN+rVV10": 0.6, "CCSD(T) on a cluster": -1.1, "HSE06-D3(BJ)": 0.4, "rev-vdW-DF2": 1.2, "RPBE": null, "ωB97M-V on a cluster": -0.7}, "spread_in_decades": 2.3}, {"celsius": 400, "log10_per_second": {"r²SCAN+rVV10": 2.5, "CCSD(T) on a cluster": 1.1, "HSE06-D3(BJ)": 2.4, "rev-vdW-DF2": 3.0, "RPBE": null, "ωB97M-V on a cluster": 1.4}, "spread_in_decades": 1.9}]}, {"of": "Backwards from the path's end over the saddle. The molecule can desorb instead, so this doesn't rank gases by how readily they react.", "rates": [{"celsius": 100, "log10_per_second": {"r²SCAN+rVV10": -18.7, "CCSD(T) on a cluster": -21.3, "HSE06-D3(BJ)": -19.1, "rev-vdW-DF2": -18.2, "RPBE": null, "ωB97M-V on a cluster": -21.1}, "spread_in_decades": 3.1}, {"celsius": 200, "log10_per_second": {"r²SCAN+rVV10": -12.4, "CCSD(T) on a cluster": -14.5, "HSE06-D3(BJ)": -12.8, "rev-vdW-DF2": -12.0, "RPBE": null, "ωB97M-V on a cluster": -14.3}, "spread_in_decades": 2.5}, {"celsius": 300, "log10_per_second": {"r²SCAN+rVV10": -8.4, "CCSD(T) on a cluster": -10.1, "HSE06-D3(BJ)": -8.6, "rev-vdW-DF2": -8.0, "RPBE": null, "ωB97M-V on a cluster": -9.9}, "spread_in_decades": 2.1}, {"celsius": 400, "log10_per_second": {"r²SCAN+rVV10": -5.5, "CCSD(T) on a cluster": -7.0, "HSE06-D3(BJ)": -5.7, "rev-vdW-DF2": -5.2, "RPBE": null, "ωB97M-V on a cluster": -6.8}, "spread_in_decades": 1.8}]}]}, "notes": ["A separate search over sites and conformers found no product of this equation alone that lies more than 0.05 eV below this path's.", "HSE06-D3(BJ)'s exact exchange is on VASP's coarser grid (PRECFOCK = Fast). "], "states": {"about": "All of these are r²SCAN+rVV10's, unless a key names another method. An atom's number is its place in the cell, and a bonded neighbour is any atom within about 1.3 times the sum of the covalent radii, which at a saddle can be a mere contact. Energies count from the surface before the step, with any arriving gas far away. An imaginary wavenumber is from DFT's curvature along a direction that the optimiser's model gave, so its size is roughly a lower limit. Stiff vibrations are the harmonic ones above 1300 cm⁻¹, of the atoms around the reacting bonds alone. A slab's gap and edges are those of the whole thin slab at its k-points, surface states and underside included, so they aren't the material's own. Where a molecule has no bound empty level, its LUMO is a state of its box. The dipole is the whole cell's, and is positive where its positive end is on top. Bader's charges are from VASP's smooth valence density, in basins that critic2 found, and in tests lay up to 0.23 e from those of our DFT code (about 6% of Si's, and 10% of H's). ", "in_order": [{"state": "the surface before the step", "is": "a minimum", "lengths_Å": {"N134–H137": 1.01}, "stiff_vibrations_per_cm": [1526, 3502, 3602], "bonded_neighbours_Å": {"N134": "H140 1.01, H137 1.01, Si86 1.73", "H137": "N134 1.01"}, "bader_charges_e": {"N134": -1.65, "H137": 0.41}, "gap_eV": {"r²SCAN+rVV10": 3.7, "HSE06-D3(BJ)": 4.14}, "band_edges_from_the_vacuum_eV": {"r²SCAN+rVV10": {"highest_filled": -4.24, "lowest_empty": -0.54}, "HSE06-D3(BJ)": {"highest_filled": -4.87, "lowest_empty": -0.73}}, "dipole_e_Å": 0.75}, {"state": "the arriving gas", "is": "a molecule of BC₆H₁₅", "lengths_Å": {"B160–C169": 1.57}, "bonded_neighbours_Å": {"B160": "C169 1.57, C176 1.57, C162 1.57", "C169": "H173 1.10, H174 1.10, C168 1.53, B160 1.57"}, "bader_charges_e": {"B160": 1.97, "C169": -0.62}, "homo_lumo_gap_eV": {"r²SCAN+rVV10": 5.99, "HSE06-D3(BJ)": 6.82}}, {"state": "the adsorbed complex", "is": "a minimum off the path, the lowest that was found with the gas whole, which may lie at another site", "energy_eV": -0.96, "lengths_Å": {"B160–C169": 1.62, "B160–N134": 1.71, "B160–H137": 2.16}, "bonded_neighbours_Å": {"N134": "H137 1.02, H140 1.03, B160 1.71, Si86 1.80", "H137": "N134 1.02", "B160": "C162 1.62, C169 1.62, C176 1.63, N134 1.71", "C169": "H173 1.10, H174 1.10, C168 1.53, B160 1.62"}, "bader_charges_e": {"N134": -1.67, "H137": 0.44, "B160": 1.99, "C169": -0.47, "sum over the atoms from the gas": -0.09}, "gap_eV": {"r²SCAN+rVV10": 4.12, "HSE06-D3(BJ)": 4.66}, "dipole_e_Å": 0.03}, {"state": "the path's start", "is": "a minimum", "energy_eV": -0.69, "lengths_Å": {"H137–C169": 2.34, "B160–N134": 1.73, "N134–H137": 1.02, "B160–C169": 1.63}}, {"state": "the saddle", "is": "a saddle", "energy_eV": 0.6, "lengths_Å": {"H137–C169": 1.39, "B160–N134": 1.62, "N134–H137": 1.33, "B160–C169": 1.88}, "angles_deg": {"N134–H137–C169": 157, "B160–C169–H137": 48, "H137–N134–B160": 56, "C169–B160–N134": 99}, "imaginary_wavenumber_per_cm": 1325, "bonded_neighbours_Å": {"N134": "H140 1.03, H137 1.33, B160 1.62, Si86 1.73", "H137": "N134 1.33, C169 1.39, B160 1.41", "B160": "H137 1.41, C162 1.59, C176 1.60, C169 1.88, N134 1.62", "C169": "H174 1.09, H173 1.10, H137 1.39, C168 1.53, B160 1.88"}, "bader_charges_e": {"N134": -1.87, "H137": 0.31, "B160": 2.01, "C169": -0.4}, "gap_eV": {"r²SCAN+rVV10": 3.85, "HSE06-D3(BJ)": 4.32}, "dipole_e_Å": 0.45}, {"state": "the path's end", "is": "a minimum", "energy_eV": -1.7, "lengths_Å": {"H137–C169": 1.09, "B160–N134": 1.41, "N134–H137": 5.54, "B160–C169": 5.93}, "bonded_neighbours_Å": {"N134": "H140 1.02, B160 1.41, Si86 1.73", "H137": "C169 1.09", "B160": "N134 1.41, C162 1.58, C176 1.59", "C169": "H174 1.09, H137 1.09, H173 1.10, C168 1.52"}, "bader_charges_e": {"N134": -2.0, "H137": -0.02, "B160": 2.05, "C169": 0.09}, "gap_eV": {"r²SCAN+rVV10": 3.88, "HSE06-D3(BJ)": 4.35}, "dipole_e_Å": 0.46}, {"state": "the surface after the step", "is": "a minimum", "lengths_Å": {"B160–N134": 1.41}, "bonded_neighbours_Å": {"N134": "H140 1.02, B160 1.41, Si86 1.74", "B160": "N134 1.41, C162 1.58, C176 1.59"}, "bader_charges_e": {"N134": -2.0, "B160": 2.05}, "gap_eV": {"r²SCAN+rVV10": 3.9, "HSE06-D3(BJ)": 4.34}, "band_edges_from_the_vacuum_eV": {"r²SCAN+rVV10": {"highest_filled": -4.59, "lowest_empty": -0.69}, "HSE06-D3(BJ)": {"highest_filled": -5.21, "lowest_empty": -0.87}}, "dipole_e_Å": 0.46}, {"state": "the leaving gas", "is": "a molecule of C₂H₆", "lengths_Å": {"H137–C169": 1.09}, "bonded_neighbours_Å": {"H137": "C169 1.09", "C169": "H174 1.09, H137 1.09, H173 1.09, C168 1.52"}, "bader_charges_e": {"H137": -0.01, "C169": 0.1}, "homo_lumo_gap_eV": {"r²SCAN+rVV10": 8.33, "HSE06-D3(BJ)": 8.74}}]}, "structures": {"about": "Positions in Å of the reacting groups and the atoms that hold them, with the vacuum along +z. The slab is periodic in its plane, so two bonded atoms may be printed a cell apart. The minima and saddles are r²SCAN+rVV10's.", "the path's start": "Si86 1.51 9.84 13.01; N134 1.68 8.81 14.48; H137 0.69 8.65 14.69; H140 1.94 7.88 14.11; B160 2.31 8.86 16.09; C161 3.36 10.61 17.81; C162 3.08 10.27 16.34; H163 3.86 11.58 17.92; H164 2.44 10.65 18.40; H165 4.00 9.87 18.29; H166 2.48 11.08 15.91; H167 4.04 10.27 15.80; C168 0.01 9.88 16.98; C169 0.98 8.69 17.01; H170 -0.27 10.17 15.96; H171 0.47 10.77 17.43; H172 -0.92 9.69 17.53; H173 0.44 7.78 16.71; H174 1.28 8.51 18.05; C175 4.08 7.29 17.38; C176 3.27 7.55 16.12; H177 3.46 7.33 18.28; H178 4.57 6.31 17.37; H179 4.88 8.03 17.50; H180 2.63 6.66 15.93; H181 3.97 7.58 15.27", "the saddle": "Si86 1.52 9.82 13.05; N134 1.89 8.86 14.44; H137 1.05 8.87 15.47; H140 1.84 7.88 14.13; B160 2.36 8.90 15.99; C161 3.18 10.59 17.92; C162 3.01 10.29 16.43; H163 3.60 11.58 18.09; H164 2.22 10.56 18.45; H165 3.84 9.87 18.41; H166 2.44 11.11 15.96; H167 4.00 10.32 15.95; C168 -0.18 10.09 16.92; C169 0.67 8.83 16.81; H170 -0.60 10.40 15.95; H171 0.41 10.93 17.29; H172 -1.03 9.96 17.60; H173 0.05 7.94 16.59; H174 1.14 8.61 17.77; C175 3.62 7.23 17.70; C176 3.07 7.50 16.30; H177 2.88 7.39 18.49; H178 3.98 6.20 17.80; H179 4.47 7.89 17.93; H180 2.38 6.69 16.03; H181 3.90 7.42 15.58", "the path's end": "Si86 1.52 9.82 13.03; N134 1.94 8.87 14.42; H137 -2.51 8.94 17.71; H140 1.90 7.89 14.14; B160 2.08 9.05 15.81; C161 0.58 10.57 17.18; C162 1.96 10.47 16.51; H163 0.44 11.53 17.70; H164 -0.23 10.48 16.45; H165 0.44 9.78 17.93; H166 2.07 11.28 15.78; H167 2.73 10.60 17.27; C168 -3.65 10.68 17.06; C169 -3.55 9.28 17.66; H170 -3.21 10.71 16.06; H171 -3.11 11.40 17.68; H172 -4.69 11.01 16.99; H173 -4.11 8.55 17.06; H174 -3.96 9.24 18.67; C175 3.05 7.91 18.00; C176 2.25 7.75 16.71; H177 2.59 8.63 18.67; H178 3.14 6.96 18.55; H179 4.07 8.26 17.79; H180 1.23 7.40 16.96; H181 2.68 6.94 16.10"}, "run_times": ["search for the step's paths with the learned potential PET-MAD and D3(BJ) (181 atoms): 6,670 s on 16 vCPUs (Intel Xeon).", "first guesses at the step's saddles with the learned potential PET-MAD and D3(BJ) (181 atoms): 731 s on 16 vCPUs (AMD EPYC).", "searches for saddles and their ends with a learned potential, and not DFT, 3 runs (181 atoms): 58 to 321 s each on one shared H100.", "relaxations with a learned potential, and not DFT, 2 runs (173 to 181 atoms): 35 to 49 s each on one shared H100.", "checks of the proposed structures with the learned potential PET-MAD and D3(BJ), 2 runs (181 atoms): 71 to 674 s each on 8 vCPUs (AMD EPYC).", "search for the lowest product with the learned potential PET-MAD and D3(BJ) (181 atoms): 1,682 s on 16 vCPUs (AMD EPYC).", "single points of a molecule or a capped cluster in HSE06-D3(BJ), ωB97M-V, r²SCAN+rVV10, in a triple-zeta basis, in PySCF, 7 runs (7 to 29 atoms): 24 to 232 s each on 8 vCPUs (AMD EPYC).", "CCSD(T) of a molecule or a capped cluster in a triple-zeta basis, with MP2 in a quadruple-zeta one, in PySCF, 3 runs (7 to 22 atoms): 13 to 309 s each on 8 vCPUs (AMD EPYC).", "CCSD(T) of a molecule or a capped cluster in a triple-zeta basis, with MP2 in a quadruple-zeta one, in PySCF, 4 runs (21 to 29 atoms): 240 to 873 s each on 16 vCPUs (AMD EPYC, Intel Xeon)."]}